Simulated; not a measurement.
{"formula": "CaHgGa2Br8", "space_group": "R-3", "property": "relaxed structure and formation energy", "method": {"name": "r²SCAN+rVV10", "program": "our DFT code"}, "notes": ["The values with spin–orbit coupling rest on a further run, with no atom moved. All the others leave it out. In our tests on six compounds, our DFT code and VASP differed by 0.01 eV per atom on average in the coupling's effect on the formation energy.", "The hull is built from a list of measured and predicted phases of these elements, in the same method. Most of those were relaxed by a learned potential and then loosely by DFT, which in a few left the potential's cell as it was.", "A label such as Br1 counts that element's sites, in the structure's order.", "Our list of phases has no other structure of this formula, so none was compared.", "The gap of a halide in r²SCAN+rVV10 is typically 25 to 35% too narrow, by our tests."], "caution": "Some of these results are doubtful; see the notes after them.", "structure": {"cell": {"a": 6.753, "c": 28.835}, "sites": [["Ca", "3a", 0, 0, 0], ["Hg", "3b", 0, 0, 0.5], ["Ga", "6c", 0, 0, 0.245], ["Br", "6c", 0, 0, 0.1665], ["Br", "18f", -0.003, 0.3496, 0.9419]], "relaxed_in": "r²SCAN+rVV10", "before_relaxation": {"source": "a calculated one from the Alexandria database", "space_group": "R-3", "cell": {"a": 6.914, "c": 35.859}, "sites": [["Ca", "3a", 0, 0, 0], ["Hg", "3b", 0, 0, 0.5], ["Ga", "6c", 0, 0, 0.2611], ["Br", "6c", 0, 0, 0.1973], ["Br", "18f", 0.0031, 0.3471, 0.9517]]}}, "values": {"formation_energy_eV_per_atom": -1.15, "energy_above_hull_meV_per_atom": 45, "cohesive_energy_eV_per_atom": 2.89, "band_gap_eV": 2.44, "gap_is_direct": false, "least_direct_gap_eV": 2.47, "density_g_per_cm3": 4.46, "volume_Å3_per_atom": 31.64, "magnetic_order": "none", "formation_energy_with_spin_orbit_eV_per_atom": -1.14, "band_gap_with_spin_orbit_eV": 2.45, "least_direct_gap_with_spin_orbit_eV": 2.48, "dimensions_of_bonding": 3, "is_polar": false, "nearest_neighbours_Å": {"Ga–Br": 2.26, "Ca–Br": 2.9, "Hg–Br": 3.81}, "neighbours": {"Ca": "6 Br at 2.90 Å [CaBr₆ octahedron]", "Hg": "12 Br (6 at 3.81 and 6 at 3.90 Å) [HgBr₁₂ cuboctahedron]", "Ga": "4 Br (1 at 2.26 and 3 at 2.37 Å) [GaBr₄ tetrahedron]", "Br1": "1 Ga at 2.26 Å and 3 Hg at 3.90 Å", "Br2": "1 Ga at 2.37 Å, 1 Ca at 2.90 Å and 1 Hg at 3.81 Å"}, "lowest_mixture_of_other_formulas": [{"formula": "CaGa2Br8", "space_group": "P2_1/c", "share_of_atoms": 0.917, "formation_energy_eV_per_atom": -1.304, "structure_is_by_analogy": true}, {"formula": "Hg", "share_of_atoms": 0.083}], "energy_above_that_mixture_meV_per_atom": 45}, "notes_on_the_results": {"notes": ["DFT reaches this structure both by itself and after a learned potential has taken the relaxation's first steps. No distortion of lower symmetry was looked for, except any that an order of spins or orbitals brings, so the crystal may be unstable against one.", "The crystal's relaxation moved far from the starting structure.", "Through its 6 Br, Ca shares corners with 6 Hg and 6 Ga. Through its 12 Br, Hg shares edges with 6 Hg and 6 Ga, and corners with 6 Ca. Through its 4 Br, Ga shares edges with 3 Hg, and corners with 3 Ca.", "The crystal's strongest bonds, judged by their lengths, formed layers before its relaxation, and now form a three-dimensional network. A bond that joins them, Hg–Br, has shortened from 4.82 to 3.81 Å.", "The formation energy is relative to fcc Ca, solid Hg, α-Ga and solid Br₂.", "No moments survive from a start with parallel spins.", "The band gap is indirect, from the zone-boundary point k = (0, 0.5, 1) to Γ. The least direct gap lies at the zone-boundary point k = (0, 0.5, 1). Here k is in the reciprocal axes of the conventional cell."], "on_the_method": {"known_error": "On compounds with a large volume per atom in our tests, it missed measured formation enthalpies by 0.06 eV per atom and volumes by 1.7% on average. Its competing phases and elements may have used any of our builds. Put on one zero, their energies agreed within 0.13 meV per atom in nine of ten, but about one magnetic run in fifty ended in another state."}}, "run_times": {"relaxation_and_ground_state": ["The learned potential PET-MAD, first guess at the structure, which DFT may not use (12 atoms): 11 s on 4 vCPUs (Intel Xeon).", "Our DFT code, r²SCAN+rVV10 single point, 3 runs (12 atoms, 25 k-points): from 7 s to 20 s (spin-polarised) on 4 vCPUs (Intel Xeon), summing to 45 s.", "Our DFT code, r²SCAN+rVV10 relaxation, 3 runs (12 atoms): from 3 s (25 k-points, 2 steps) to 7 s (108 k-points, 2 steps) on 16 vCPUs, summing to 16 s.", "Our DFT code, r²SCAN+rVV10 relaxation (12 atoms, 16 k-points, 9 steps): 25 s on 4 vCPUs (Intel Xeon).", "Our DFT code, r²SCAN+rVV10 single point with band energies, 2 runs (12 atoms, 32 k-points): 7 s (bands at 40 k-points) and 14 s (bands at 50 k-points) on 16 vCPUs (Intel Xeon).", "Our DFT code, r²SCAN+rVV10 single point with band energies (12 atoms, 32 k-points, bands at 15 k-points): 13 s on 4 vCPUs (Intel Xeon).", "Our DFT code, r²SCAN+rVV10+SOC single point with band energies (12 atoms, 25 k-points, bands at 7 k-points): 9 s on 16 vCPUs (Intel Xeon).", "Together these used 19 vCPU-minutes."]}}